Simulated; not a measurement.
{"formula": "C9H19AlN2", "space_group": "Pmmn", "property": "orbital make-up of the electronic states", "method": {"name": "r²SCAN+rVV10, with Löwdin's projections of the states", "program": "our DFT code", "known_error": "In our tests on 61 crystals, our DFT code and VASP agreed within 0.05 eV on a centre and 1 point on a share nine times in ten, but another choice of orbitals often changes a share by 10 to 60% of itself, and typically moves a centre by 0.1 eV, or by 0.3 for an early metal's d and 0.7 for a metal's p."}, "notes": ["Our DFT code projects the states on free atoms' orbitals, made orthogonal by Löwdin's method, and our own script averages over energy, so counts and shares are approximate.", "A shell's centre is the mean energy of the middle 80% of its filled states, over all its element's atoms, and its marks are the means around their 10% and 90% points. Its count includes its share of the bonds, so a formally empty shell has one too.", "What a shell has below the lowest energy that is counted, as in the 2s bands of N, O and F, is left out, so its count can be short.", "Energies are from the valence-band top, and states are counted down to −12 eV. A shell may have gaps between its marks, so its centre is a mean and needn't be a level. Weight in a distant band can pull a mark far out, and the centre too.", "The shares of the highest filled and the lowest empty state are means over any states that are degenerate with them. Those within 0.3 eV can differ, since a flatter band nearby can outweigh that state.", "The rest of the states lies in shells that aren't named, such as most elements' outer s, or in no orbital, as between the atoms.", "The remaining notes are on the crystal's structure and ground state.", "In a crystal of molecules, the gap in r²SCAN+rVV10 was typically 35 to 45% narrower than by G₀W₀ in our tests."], "structure": {"origin_choice": 2, "cell": {"a": 7.3, "b": 9.036, "c": 7.87}, "sites": [["N", "4e", 0.25, 0.0939, 0.1377], ["H", "2a", 0.25, 0.25, 0.7531], ["H", "4e", 0.25, 0.0072, 0.7242], ["H", "4e", 0.25, 0.5491, 0.3466], ["H", "4f", 0.6022, 0.25, 0.3739], ["H", "8g", 0.0256, 0.1533, 0.5266], ["H", "8g", 0.1296, 0.5924, 0.8825], ["H", "8g", 0.1284, 0.6182, 0.1703], ["Al", "2a", 0.25, 0.25, 0.2997], ["C", "2a", 0.25, 0.25, 0.8904], ["C", "4e", 0.25, 0.1109, 0.9698], ["C", "4e", 0.25, 0.5234, 0.8579], ["C", "4e", 0.25, 0.5553, 0.2082], ["C", "4f", 0.0279, 0.25, 0.4423]], "relaxed_in": "r²SCAN+rVV10", "starting_structure": "a measured one from the Crystallography Open Database"}, "values": {"filled_shells": {"N 2p": {"electrons_per_atom": 3.6, "centre_eV": -4.91, "lower_mark_eV": -8.6, "upper_mark_eV": -1.2}, "H 1s": {"electrons_per_atom": 0.6, "centre_eV": -5.32, "lower_mark_eV": -8.0, "upper_mark_eV": -3.6}, "Al 3p": {"electrons_per_atom": 0.9, "centre_eV": -3.06, "lower_mark_eV": -7.5, "upper_mark_eV": -1.4}, "C 2p": {"electrons_per_atom": 3.1, "centre_eV": -5.2, "lower_mark_eV": -8.2, "upper_mark_eV": -2.0}}, "shares_within_0.3_eV_of_the_valence_band_top_percent": {"C 2p": 51, "N 2p": 39, "H 1s": 6, "the rest": 4}, "shares_within_0.3_eV_of_the_conduction_band_bottom_percent": {"C 2p": 54, "N 2p": 29, "H 1s": 12, "the rest": 5}, "shares_of_the_highest_filled_state_percent": {"C 2p": 52, "N 2p": 39, "H 1s": 5, "the rest": 3}, "shares_of_the_lowest_empty_state_percent": {"C 2p": 57, "N 2p": 27, "H 1s": 12, "the rest": 4}}, "ground_state": {"method": "r²SCAN+rVV10", "program": "our DFT code", "energy_above_hull_meV_per_atom": 139, "magnetic_order": "none"}, "notes_on_the_results": {"notes": ["The remaining notes are on the crystal's structure and ground state.", "Its volume ends 9% smaller than in the measured structure from which it began. The calculation leaves out thermal and zero-point expansion."]}, "run_times": {"this_property": ["Our DFT code, r²SCAN+rVV10 single point with density of states (62 atoms, 48 k-points, 336-point k-mesh for the density of states): 53 s on 16 vCPUs (AMD EPYC)."]}}